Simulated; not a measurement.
{"formula": "CaAg5Zn2", "space_group": "Immm", "property": "Bader charges", "method": {"name": "r²SCAN, with Bader's analysis of the density", "program": "our DFT code", "known_error": "In our tests on over 100 crystals, our DFT code's and VASP's mean charges of an element differed by 0.01 e in the median, and by about 0.3 e at most, in perchlorates, where our DFT code's match a calculation with all the electrons."}, "notes": ["Sites are numbered by element in the order of the structure's list, and are given only where an element's atoms differ by 0.05 e or more.", "A Bader charge is not an oxidation state: in a salt it's usually smaller, and in an alloy it also counts how the atoms share the space.", "Our own script averages the atoms' charges, and gives any maximum of the density on a bond between two like atoms of a non-metal or metalloid to those atoms.", "Electrons between the atoms, as in an electride, count as an atom's unless the density has a maximum there."], "structure": {"cell": {"a": 3.963, "b": 7.702, "c": 10.086}, "sites": [["Ca", "2a", 0, 0, 0], ["Ag", "2d", 0.5, 0, 0.5], ["Ag", "8l", 0, 0.1919, 0.3546], ["Zn", "4j", 0.5, 0, 0.2406]], "relaxed_in": "r²SCAN", "starting_structure": "a calculated one from the Alexandria database"}, "values": {"mean_charges_e": {"Ca": 1.43, "Ag": -0.28, "Zn": 0.0}, "charges_of_unlike_sites_e": {"Ag1": -0.14, "Ag2": -0.32}, "mean_basin_volumes_Å3": {"Ca": 15.2, "Ag": 21.1, "Zn": 16.6}}, "ground_state": {"method": "r²SCAN", "program": "our DFT code", "energy_above_hull_meV_per_atom": 76, "magnetic_order": "none"}, "run_times": {"this_property": ["Our DFT code, r²SCAN single point with Bader charges (8 atoms, 640 k-points): 30 s on 4 vCPUs (AMD EPYC)."]}}